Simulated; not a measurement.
{"formula": "Ir2Ge5", "space_group": "C2/c", "property": "Bader charges", "method": {"name": "r²SCAN, with Bader's analysis of the density", "program": "our DFT code", "known_error": "In our tests on over 100 crystals, our DFT code's and VASP's mean charges of an element differed by 0.01 e in the median, and by about 0.3 e at most, in perchlorates, where our DFT code's match a calculation with all the electrons."}, "notes": ["Sites are numbered by element in the order of the structure's list, and are given only where an element's atoms differ by 0.05 e or more.", "A Bader charge is not an oxidation state: in a salt it's usually smaller, and in an alloy it also counts how the atoms share the space.", "Our own script averages the atoms' charges, and gives any maximum of the density on a bond between two like atoms of a non-metal or metalloid to those atoms.", "Electrons between the atoms, as in an electride, count as an atom's unless the density has a maximum there.", "The values leave out spin–orbit coupling."], "structure": {"cell": {"a": 12.724, "b": 6.279, "c": 6.107, "beta": 104.12}, "sites": [["Ir", "8f", 0.1105, 0.2376, 0.1028], ["Ge", "4e", 0, 0.9473, 0.25], ["Ge", "8f", 0.0907, 0.385, 0.4752], ["Ge", "8f", 0.1997, 0.1323, 0.7677]], "relaxed_in": "r²SCAN", "starting_structure": "a calculated one from the Alexandria database"}, "values": {"mean_charges_e": {"Ir": -0.96, "Ge": 0.38}, "charges_of_unlike_sites_e": {"Ge1": 0.49, "Ge2": 0.38, "Ge3": 0.34}, "mean_basin_volumes_Å3": {"Ir": 20.3, "Ge": 15.5}}, "ground_state": {"method": "r²SCAN", "program": "our DFT code", "energy_above_hull_meV_per_atom": 80, "magnetic_order": "none"}, "run_times": {"this_property": ["Our DFT code, r²SCAN single point with Bader charges (14 atoms, 384 k-points): 22 s on 16 vCPUs (AMD EPYC)."]}}